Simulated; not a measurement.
{"formula": "Rb3Ca2I2Cl5", "space_group": "I4/mmm", "property": "electric field gradients and quadrupole couplings", "method": {"name": "r²SCAN+rVV10", "program": "dft", "known_error": "In our tests on 74 crystals, 83 quadrupole couplings of various elements lay typically 10% from the measured ones, and within 25% four times in five, though small ones can be far off."}, "notes": ["The gradients are for atoms at rest. Vzz is the tensor's principal value of largest size. A coupling is the size of eQVzz/h, for the isotope's tabulated quadrupole moment Q (Stone, IAEA, INDC(NDS)-0833, 2021). A site's number counts its element's sites in the structure's order.", "Spin–orbit coupling is left out, which can move the gradients at and beside I. In our tests it moved some heavy elements' by next to nothing, and Bi's in Bi₂Se₃ by over half.", "The remaining notes are on the crystal's structure and ground state.", "The gap of a halide in r²SCAN+rVV10 is typically 25 to 35% too narrow, by our tests.", "With spin–orbit coupling a gap in r²SCAN+rVV10 is usually too narrow, so it needn't be nearer the real one than the gap without."], "values": {"sites": {"Rb1": {"Vzz_1e21_V_per_m2": 0.35, "asymmetry": 0.0, "isotope": "87Rb", "quadrupole_coupling_size_MHz": 1.13, "highest_NQR_line_MHz": 0.566}, "Rb2": {"Vzz_1e21_V_per_m2": -0.058, "asymmetry": 0.0, "isotope": "87Rb", "quadrupole_coupling_size_MHz": 0.189, "highest_NQR_line_MHz": 0.094}, "Ca": {"Vzz_1e21_V_per_m2": 0.51, "asymmetry": 0.0, "isotope": "43Ca", "quadrupole_coupling_size_MHz": 0.499, "highest_NQR_line_MHz": 0.107}, "I": {"Vzz_1e21_V_per_m2": 5.25, "asymmetry": 0.0, "isotope": "127I", "quadrupole_coupling_size_MHz": 87.4, "highest_NQR_line_MHz": 26.2}, "Cl1": {"Vzz_1e21_V_per_m2": 3.01, "asymmetry": 0.0, "Vzz_axis": "along c (towards a neighbouring Ca)", "isotope": "35Cl", "quadrupole_coupling_size_MHz": 5.94, "highest_NQR_line_MHz": 2.97}, "Cl2": {"Vzz_1e21_V_per_m2": 2.62, "asymmetry": 0.33, "Vzz_axis": "at right angles to c (towards a neighbouring Ca)", "isotope": "35Cl", "quadrupole_coupling_size_MHz": 5.19, "highest_NQR_line_MHz": 2.64}}}, "structure": {"cell": {"a": 5.332, "c": 28.798}, "sites": [["Rb", "2a", 0, 0, 0], ["Rb", "4e", 0, 0, 0.1732], ["Ca", "4e", 0, 0, 0.407], ["I", "4e", 0, 0, 0.3], ["Cl", "2b", 0, 0, 0.5], ["Cl", "8g", 0, 0.5, 0.0897]], "relaxed_in": "r²SCAN+rVV10", "starting_structure": "a guess, made by putting other elements into another crystal's structure, and relaxing or resizing it with learned potentials"}, "ground_state": {"method": "r²SCAN+rVV10", "program": "dft", "energy_above_hull_meV_per_atom": 7, "magnetic_order": "none"}, "notes_on_the_results": {"notes": ["By Löwdin's projections, Cl1's p orbital along the axis of Vzz holds 1.81 electrons, and the two across it 1.90 each on average; Cl2's p orbital along the axis of Vzz holds 1.82 electrons, and the two across it 1.90 each on average. These counts move charge from anions to cations, so they compare only between sites with like neighbours, and to about 0.03 electron. In our tests an imbalance of under 0.2 electron followed the gradient poorly."]}, "run_times": {"this_property": ["r²SCAN+rVV10 single point with electric field gradients (12 atoms, 100 k-points): 29 s on 4 vCPUs (Intel Xeon).", "r²SCAN+rVV10 single point (12 atoms, 100 k-points): 39 s on 4 vCPUs (Intel Xeon).", "Together these used 4.5 vCPU-minutes."]}}